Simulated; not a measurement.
{"formula": "LaCuAu11", "space_group": "C2/m", "property": "optical response and colour of a metal", "method": {"name": "r²SCAN", "program": "dft", "known_error": "In our tests on 21 metals, its reflectance near 633 nm missed the measured one by 4 percentage points in the median, but by 19 to 28 in copper, TiN and AuAl₂, and in an earlier test by 38 in VN."}, "notes": ["The spectrum is that of independent particles, without local fields or spin–orbit coupling. The free electrons' damping isn't calculated, but taken as 0.1 eV. The transitions between bands are smeared by 0.1 eV, and their lifetimes, which would smooth peaks and dips, are left out.", "A reflectance is a flat surface's at normal incidence, and the colour is that of its mirror reflection in daylight. They and ε are means over polarisations. The film is free-standing and has that mean ε, and the sunlight is AM1.5G. The sphere is far smaller than the wavelength, and a value for a range is a mean over photon energy.", "r²SCAN puts the filled d bands of Au too high, so any transitions from them begin too low, in a true metal by some tenths of an eV. r²SCAN misplaces the f levels of La, so the transitions from or to them are unreliable.", "The lowest plasmon is taken as the first energy at which ε₁ rises through zero with an ε₂ under 2, or under 5 if that zero is sharp."], "structure": {"cell": {"a": 5.531, "b": 13.456, "c": 7.082, "beta": 112.07}, "sites": [["La", "2a", 0, 0, 0], ["Cu", "2d", 0, 0.5, 0.5], ["Au", "2c", 0, 0, 0.5], ["Au", "4e", 0.25, 0.25, 0], ["Au", "8j", 0.0977, 0.3947, 0.2194], ["Au", "8j", 0.1874, 0.1686, 0.3542]], "relaxed_in": "r²SCAN", "starting_structure": "a calculated one from the Alexandria database"}, "values": {"unscreened_plasma_energy_of_free_electrons_eV": 4.56, "least_unscreened_plasma_energy_over_polarisations_eV": 3.91, "polarisation_of_plasmon_and_onset": "in the direction in which the crystal conducts best", "lowest_plasmon_eV": null, "interband_onset_eV": null, "reflectance_percent": {"450 nm": 49, "550 nm": 59, "633 nm": 66, "650 nm": 68}, "permittivity_at_633_nm": {"ε1": -10, "ε2": 14}, "interband_ε2": {"0.5 eV": 104, "0.75 eV": 74, "1 eV": 49, "1.25 eV": 31, "1.5 eV": 22, "2 eV": 13, "3 eV": 9.0, "5 eV": 5.4}, "plasmonic_quality_−ε1/ε2_at_633_nm": 0.72, "colour_CIELAB": {"L*": 82, "a*": 2, "b*": 10, "C*": 10}, "sunlight_absorbed_by_an_opaque_piece_percent": 32, "daylight_through_a_10_nm_film_percent": 33, "width_of_hyperbolic_range_eV": 0.0, "absorption_of_a_small_sphere_in_water_um2_per_um3": {"400 to 700 nm": 23, "700 to 1350 nm": 3.6}, "mean_interband_ε2_from_800_to_2500_nm": 52}, "ground_state": {"method": "r²SCAN", "program": "dft", "energy_above_hull_meV_per_atom": 12, "magnetic_order": "none"}, "notes_on_the_results": {"notes": ["The free electrons' plasma energy is 4.56 eV (5.1 at 6° from c, 4.6 along b and 3.9 nearly perpendicular to the bc plane). The plasmon is given for light polarised in the direction in which the crystal conducts best. That polarisation's ε₁ first rises through zero at 6.53 eV, but with an ε₂ of 3.4 that is too damped to count as a plasmon. With such a loss a zero counts only if its width is under a fifth of its energy, and this one's width is 4.17 eV. That polarisation has no plasmon up to 22 eV.", "For light polarised in the direction in which the crystal conducts best, the ε₂ of the transitions between bands is already over 1 at 0.3 eV, the lowest energy that is looked at, so no onset is given.", "At 633 nm, depending on the polarisation, the reflectance runs from 64 to 68%, a contrast of 4 points.", "The absorption of a small sphere of it in water has no strong, clear peak between 0.5 and 5 eV, but rises to 88 μm² per μm³ by 5 eV. The sphere's plasmon needs ε₁ near −3.5 and a small ε₂.", "From 6.53 eV to 6.90 eV, ε₁ is negative for one polarisation and positive for another. But to count as hyperbolic it has to be larger in size than ε₂ in both, and no such range is 0.05 eV wide. Within that stretch it comes nearest at 6.66 eV, where ε is −0.18 + 3.3i nearly perpendicular to the bc plane and 0.19 + 3.3i at 9° from c."]}, "run_times": {"this_property": ["r²SCAN single point with independent-particle optics (13 atoms, 288 k-points, 204 bands, k·p interpolation between the k-points): 1.8 min on 16 vCPUs (AMD EPYC)."]}}